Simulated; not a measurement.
{"formula": "LaNi5Cu7", "space_group": "Imm2", "property": "relaxed structure and formation energy", "method": {"name": "r²SCAN", "program": "dft", "known_error": "On alloys and other crystals with few anions or none in our tests, it missed measured formation enthalpies by 0.05 eV per atom and volumes by 1.5% on average. Its competing phases and elements may have used any of our builds. Put on one zero, their energies agreed within 0.13 meV per atom in nine of ten, but about one magnetic run in fifty ended in another state."}, "notes": ["A learned potential took the relaxation's first steps, and DFT finished it. No distortion of lower symmetry was looked for, except any that an order of spins or orbitals brings, so the crystal may be unstable against one.", "The hull is built from a list of measured and predicted phases of these elements, in the same method. Most of those were relaxed by a learned potential and then loosely by DFT, which in a few left the potential's cell as it was.", "In our tests the cohesive energies of 22 transition metals missed by 0.4 eV per atom on average, and a compound carries its elements' errors in proportion.", "The states at the Fermi level are averaged over about 0.1 eV.", "A label such as Ni1 counts that element's sites, in the structure's order.", "The formation energy is relative to double hcp La, ferromagnetic fcc Ni and fcc Cu.", "Our list of phases has no other structure of this formula, so none was compared."], "values": {"formation_energy_eV_per_atom": -0.065, "energy_above_hull_meV_per_atom": 43, "cohesive_energy_eV_per_atom": 4.25, "band_gap_eV": 0.0, "states_at_fermi_level_per_eV_per_atom": 0.58, "unenhanced_sommerfeld_coefficient_mJ_per_K2_per_mol_of_atoms": 1.37, "density_g_per_cm3": 8.79, "volume_Å3_per_atom": 12.74, "magnetic_order": "none", "dimensions_of_bonding": 3, "is_polar": true, "nearest_neighbours_Å": {"Ni–Ni": 2.37, "Ni–Cu": 2.4, "Cu–Cu": 2.41, "La–Cu": 2.94}, "neighbours": {"La": "10 Cu at 2.94 to 3.09 Å and 10 Ni (2 at 3.05, 4 at 3.16 and 4 at 3.21 Å)", "Ni1": "4 Ni at 2.40 Å, 6 Cu (2 at 2.53, 2 at 2.59 and 2 at 2.74 Å) and 2 La at 3.05 Å [distorted icosahedron]", "Ni2": "3 Ni (2 at 2.37 and 1 at 2.40 Å), 7 Cu at 2.40 to 2.58 Å and 2 La at 3.16 and 3.21 Å [icosahedron]", "Cu1": "9 Cu (5 at 2.44 to 2.58 and 4 at 2.94 Å), 4 Ni at 2.57 Å and 1 La at 2.98 Å", "Cu2": "7 Cu (1 at 2.44, 2 at 2.55 and 4 at 2.92 Å), 6 Ni (4 at 2.55 and 2 at 2.59 Å) and 1 La at 2.94 Å", "Cu3": "4 Ni at 2.42 Å, 6 Cu (2 at 2.54, 2 at 2.58 and 2 at 2.75 Å) and 2 La at 3.09 Å [distorted icosahedron]", "Cu4": "5 Ni (2 at 2.40, 2 at 2.41 and 1 at 2.74 Å), 5 Cu (2 at 2.55, 2 at 2.59 and 1 at 2.75 Å) and 2 La at 3.06 Å [distorted icosahedron]", "Cu5": "8 Cu (4 at 2.41 to 2.59 and 4 at 2.92 to 2.94 Å), 5 Ni (1 at 2.53, 2 at 2.54 and 2 at 2.58 Å) and 1 La at 2.98 Å"}, "lowest_mixture_of_other_formulas": [{"formula": "Cu", "share_of_atoms": 0.538}, {"formula": "LaNi5", "space_group": "P6/mmm", "share_of_atoms": 0.462, "formation_energy_eV_per_atom": -0.235, "structure_is_from": "the Materials Project"}], "energy_above_that_mixture_meV_per_atom": 43}, "structure": {"cell": {"a": 4.745, "b": 8.359, "c": 8.353}, "sites": [["La", "2a", 0, 0, 0], ["Ni", "2b", 0, 0.5, 0.2715], ["Ni", "8e", 0.2498, 0.2484, 0.7531], ["Cu", "2a", 0, 0, 0.3566], ["Cu", "2a", 0, 0, 0.6485], ["Cu", "2b", 0, 0.5, 0.7368], ["Cu", "4d", 0, 0.2684, 0.5029], ["Cu", "4d", 0, 0.3559, 0.0049]], "relaxed_in": "r²SCAN", "before_relaxation": {"source": "a calculated one from the Alexandria database", "space_group": "Imm2", "cell": {"a": 4.835, "b": 8.421, "c": 8.416}, "sites": [["La", "2a", 0, 0, 0], ["Ni", "2b", 0, 0.5, 0.275], ["Ni", "8e", 0.2498, 0.2483, 0.7537], ["Cu", "2a", 0, 0, 0.3555], ["Cu", "2a", 0, 0, 0.6495], ["Cu", "2b", 0, 0.5, 0.7341], ["Cu", "4d", 0, 0.2718, 0.5033], ["Cu", "4d", 0, 0.3547, 0.0055]]}}, "notes_on_the_results": {"notes": ["The relaxed crystal is itself among the listed phases, one from Alexandria.", "No lower state came from starting with parallel or opposed spins."]}, "run_times": {"relaxation_and_ground_state": ["The learned potential PET-OMat, first guess at the structure, which DFT may not use (13 atoms): 6 s on 4 vCPUs (AMD EPYC).", "r²SCAN single point, 6 runs (13 atoms): from 16 s (180 k-points, light settings) to 54 s (180 k-points, spin-polarised, light settings) on 4 vCPUs, summing to 3.5 min.", "r²SCAN single point, 5 runs: from 16 s (13 atoms, 180 k-points, spin-polarised, light settings) to 28 s (26 atoms, 90 k-points, spin-polarised, light settings) on 16 vCPUs (AMD EPYC), summing to 1.8 min.", "r²SCAN relaxation, 2 runs (13 atoms): 19 s (256 k-points, 6 steps) and 30 s (540 k-points, 4 steps) on 16 vCPUs (AMD EPYC).", "r²SCAN single point with band energies (13 atoms, 320 k-points, bands at 224 k-points): 25 s on 16 vCPUs (AMD EPYC).", "Together these used 63 vCPU-minutes."]}}